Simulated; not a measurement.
{"formula": "Ni7Zn2Ga3", "space_group": "Fmmm", "property": "orbital make-up of the electronic states", "method": {"name": "r²SCAN, with Löwdin's projections of the states", "program": "our DFT code", "known_error": "In our tests on 61 crystals, our DFT code and VASP agreed within 0.05 eV on a centre and 1 point on a share nine times in ten, but another choice of orbitals often changes a share by 10 to 60% of itself, and typically moves a centre by 0.1 eV, or by 0.3 for an early metal's d and 0.7 for a metal's p."}, "notes": ["Our DFT code projects the states on free atoms' orbitals, made orthogonal by Löwdin's method, and our own script averages over energy, so counts and shares are approximate.", "A shell's centre is the mean energy of the middle 80% of its filled states, over all its element's atoms, and its marks are the means around their 10% and 90% points. Its count includes its share of the bonds, so a formally empty shell has one too.", "In our tests against measurement (in arXiv:1505.05245 and arXiv:2007.11150), r²SCAN put the d states of Zn and Cd 1.6 to 3.2 eV too high.", "Energies are from the Fermi level, and states are counted down to −12 eV, or −17 for Zn 3d, Ga 4s and Ga 4p. A shell may have gaps between its marks, so its centre is a mean and needn't be a level. Weight in a distant band can pull a mark far out, and the centre too.", "Densities of states are of both spins, and are converged to about 5%, except beside narrow peaks and in dips. Those at the Fermi level are averaged over about 0.1 eV, so beside a steep edge they take in its tail.", "The rest of the states lies in shells that aren't named, such as most elements' outer s, or in no orbital, as between the atoms. Most metals' empty p shells aren't projected on, so their neighbours' counts and shares take in part of that weight."], "values": {"filled_shells": {"Ni 3d": {"electrons_per_atom": 8.9, "centre_eV": -2.03, "lower_mark_eV": -3.7, "upper_mark_eV": -0.8}, "Zn 3d": {"electrons_per_atom": 9.9, "centre_eV": -7.79, "lower_mark_eV": -8.1, "upper_mark_eV": -7.1}, "Ga 4s": {"electrons_per_atom": 1.3, "centre_eV": -7.77, "lower_mark_eV": -10.2, "upper_mark_eV": -3.5}, "Ga 4p": {"electrons_per_atom": 2.8, "centre_eV": -4.37, "lower_mark_eV": -8.0, "upper_mark_eV": -1.5}}, "states_at_the_fermi_level_per_eV_per_atom": 0.42, "mean_states_per_eV_per_atom_in_ranges_from_the_fermi_level": {"−1.5 to 0 eV": 1.28, "−0.3 to 0 eV": 0.47, "0 to 0.3 eV": 0.52, "0 to 1.5 eV": 0.38}, "shares_at_the_fermi_level_percent": {"Ni 3d": 71, "Ga 4p": 16, "Ga 4s": 2, "the rest": 10}, "states_at_the_fermi_level_per_eV_per_atom_of_its_element": {"Ni 3d": 0.51, "Zn 3d": 0.01, "Ga 4s": 0.04, "Ga 4p": 0.27}}, "structure": {"cell": {"a": 5.294, "b": 6.564, "c": 15.89}, "sites": [["Ni", "4a", 0, 0, 0], ["Ni", "8f", 0.25, 0.25, 0.25], ["Ni", "16j", 0.25, 0.25, 0.0821], ["Zn", "8i", 0, 0, 0.3325], ["Ga", "4b", 0, 0, 0.5], ["Ga", "8i", 0, 0, 0.1613]], "relaxed_in": "r²SCAN", "starting_structure": "a calculated one from the Alexandria database"}, "ground_state": {"method": "r²SCAN", "program": "our DFT code", "energy_above_hull_meV_per_atom": 17, "magnetic_order": "none"}, "notes_on_the_results": {"notes": ["Within 1.5 eV of the Fermi level the density of states, per eV and atom and averaged over about 0.1 eV, is highest (2.96) at −1.45 eV. It stays above half of that from −1.88 to −0.83 eV, which reaches beyond those 1.5 eV. Within 1.5 eV of the Fermi level it is lowest (0.25) at the upper end of that range."]}, "run_times": {"this_property": ["Our DFT code, r²SCAN single point with density of states (12 atoms, 9×9×9 k-mesh, 17×17×17 k-mesh for the density of states): 68 s on 16 vCPUs (AMD EPYC)."]}}